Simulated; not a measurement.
{"film": "Rh", "face": "Rh(211)", "precursor": "Rh(cod)Cp", "co_reactants": ["O3", "H2"], "abbreviations": {"cod": "1,5-cyclooctadiene, C8H12", "CpH": "cyclopentadiene, C5H6", "Cp": "cyclopentadienyl, C5H5"}, "about": "A calculated cycle of thermal atomic layer deposition (ALD), in growth on one face of the film itself, so it says nothing of nucleation on another material. Its values are calculated, and use a measurement only where they say so. The precursor and the process may never have been tried, and volatility wasn't calculated. * marks an adsorbed species, (g) a gas and (s) a solid. Formulas show which atoms are joined, and no multiple bonds.", "caveat": "In rev-vdW-DF2's tests of this slab with Cl, CO and an adatom, a finer k-mesh than the energies' moved an energy of adsorption by up to 0.02 eV (1.3%), a wider cell (where the site was the same) by 0.006 eV (0.4%), and more held layers by 0.03 eV (1.7%), where the percentages are of those energies' mean size. The clean slab has no moment in rev-vdW-DF2, but r²SCAN+rVV10 has a magnetic state that is 2 meV an atom lower, which isn't used.", "series": ["Thermal ALD on Rh(211) with O3 and then H2, in which the metal's precursor changes", "Thermal ALD on Rh(211) from Rh(cod)Cp, in which the co-reactant changes", "Thermal ALD from Rh(cod)Cp and O3 and then H2, in which the film or its face changes"], "conditions": "Rh(cod)Cp at 10 Pa for 2 s, then O3 at 100 Pa for 10 s, then H2 at 100 Pa for 10 s, each followed by 5 s in vacuum.", "method": {"slab": "The slab was cut from the crystal at rev-vdW-DF2's lattice (a = 3.811 Å), and is 8.4 Å thick, with its lowest 50% of atoms held. It has (111) terraces three atoms wide, between (100) steps.", "dft": "Plane-wave PAW DFT in our DFT code. Each adsorbed fragment and each step was calculated alone on a slab about 11 to 14 Å wide. Learned potentials proposed poses and paths, and rev-vdW-DF2 gave the structures and the adsorbates' harmonic vibrations. r²SCAN+rVV10, optB88-vdW and RPBE are single points on those. optB88-vdW is close kin to rev-vdW-DF2, so their agreement shows little. RPBE has no dispersion, and can leave a molecule unbound on those structures, which acts as a false barrier to its landing, so its kinetics means little for bulky precursors.", "network": "The steps were listed by rule: the loss of each ligand, the scissions of small fragments, chosen transfers of H and of ligands, and the ways to volatile products. A step outside that list may be faster. A metal complex or silane that any of our cycles doses is taken only in the pose in which it lands, even where a step makes it on the face. Some have a form that is lower by 0.2 to about 2 eV, so such a step can be far too slow. A larger ligand breaks down only by the one or two routes that a rough search with the learned potential PET-MAD found easiest, and takes H in one order. That choice matters: for one Ru precursor, adding other cycles' carbon fragments cut the growth 7 to 600 times, and the precursor's own deposition thousands of times.", "rates": "Harmonic transition-state theory, on the adsorbates' own modes less a saddle's lowest, with those under 50 cm⁻¹ raised to that, and ideal gases with their full entropy. There's no tunnelling, and equivalent paths count once. Diffusion and a molecule's landing in its adsorbed state are assumed to have no barrier. An atom joins or leaves a solid, with no barrier, as a bare adatom. On a flat face a lone one usually lies well above the solid, so the last ligand may leave more easily at a real step or island. A metal atom can also do so with one of the face's O, as at a kink, and in a further run with one halogen. Either can give etching, which may or may not be real. Where DFT's layers of a compound film's own elements, or of Al or Zn, gather into islands, atoms also pass straight between those and the solids, which can speed etching as well as growth, though a step's values are a lone adatom's. Other atoms first have to leave theirs.", "simulation": "Our own mean-field rate equations, with 15 sites a nm² and nothing fitted to measurements, ran from the clean face for up to 100 cycles. Residues can go on building up for thousands, so even a growth that isn't marked as still changing may later fall, or stop. By-products never return, one with a metal, Si or B but no C or H leaves no faster than its vapour pressure in that functional allows (where it isn't also a reactant, and the calculated solids and 100 Pa of O2 can make it up; RPBE's is often many powers of ten above the others', and can give false etching), and the face keeps its structure. In a cycle, residues stay on top and block the face, and a solid that their chemical potentials favour is only noted. The precursor was also run by itself, on the steps that all its cycles on this face share, and once more with its metal's carbides, nitrides, oxides and phosphides free to grow and one atomic layer of the film within reach. Any carbon of its own can also become graphite, with no barrier, in a third such run, and in no other. In those three its own O, and its N except on a nitride, are crowded as its other fragments are. No other solid has a surface of its own, so the model can miss the growth of an oxide that ends a real window. The cycles ended sooner only where they repeated exactly, or were very slow to integrate. Any others are marked as still changing if their deposit varied by over 5% plus 0.005 atoms a nm² in the last 30, unless they swing. A swing's mean can depend on the time steps. Bare foreign adatoms that are under 1e-20 a site name no solid, unless the face also holds islands of them, or bare carbon chains.", "crowding": "A fragment's binding weakens as in DFT's layers of it, or of one with the same two or more atoms other than H, and steeply beyond the densest, which a small cell can make too sharp for a large ligand. Any other, and NH3, is raised by the layer's spreading pressure times its van der Waals footprint, and if it's volatile by at most its binding. Any attraction in DFT's layers is left out, unless single atoms gather into islands. A gas with a calculated vapour pressure counts as volatile above 1e-4 Pa, a sharp switch that can itself start or stop the growth. Only this cycle's own layers lend their curves, so another cycle on this face may crowd the same fragment differently. A molecule that may lie on top of the layer takes almost no room, so one that evaporates slowly can pile up past a layer. A metal complex's saddle is raised as its reactants are, and any other by the mean of its two sides. There are no hydrogen bonds between unlike species, so NH3 and H2O are hindered too much. In 5678 of our rev-vdW-DF2 calculations of a fragment or a saddle in a layer of another, made after this rule was chosen, the mean rise was 0.52 eV, and 0.80 eV by this rule, whose mean error was 0.50 eV (77% of the rises' mean size). 40% of those layers were of O, CO, Cl or F, and 75% on pure metals. A full layer can jam, since a step's products need their whole size in it, which can give a false lack of growth. Growth can be very sensitive to those sizes: making one residue 7% smaller cut one cycle's a hundredfold, and giving fragments that differ only in H their own sizes, in place of one, moved some onsets by over 200 K, in several functionals alike. The model also assumes that H crowds only H, that bare metal atoms crowd only each other, that a co-reactant's own O, N, halogen, Si, B, Al or Zn species crowd only each other (but for O beside a halide or oxide precursor), and that all the rest crowd each other. In DFT's layers those groups do crowd each other. The assumption stands in for a real layer's defects and for reactions on top of it, so the groups' amounts can add up to more than a real face holds. One further run has a single group. Where a layer was calculated in two cells, and its lone fragment binds more strongly in the wider one than in the narrower, that gain is left out, as is any smaller repulsion."}, "checks_against_measurements": ["This model missed our pass mark against published processes (70% of each outcome right, and temperatures within 50 K, better than guessing their median and 75% in order). So did an earlier version, whose cases guided its changes. It ran at its own doses, on flat faces, and is fitted to no case, but wasn't built blind to any. Growth counted, self-limited or not, at any temperature that the paper tried, unless one foreign solid stayed favoured. The figures are rev-vdW-DF2's. Its new cases are too few for a pass. Of 6 processes that grew the metal, it grew it in 3, but all of those are just old cases with one more dose. In 6 that grew an oxide or a nitride, it grew no metal, but nothing else either. For 7 precursors, its temperatures of decomposition were a mean 219 K from the published ones (42% of the absolute temperature; +162 K with its sign), or 120 K (23%; +40 K) if their carbon can become graphite, against 85 K for guessing their median. Many of the published ones are only upper bounds, and one is disputed. On the old cases, which are no test of the changes, it grew the metal in 19 of the 24 that did (RPBE in 4, and rev-vdW-DF2 in 2 if every adsorbate crowds every other), and wrongly in 3 of the 11 that didn't. It was off by 78 K (16%; +58 K) in 18 lowest reported temperatures of growth, against 47 K for guessing, and by 267 K (50%; +255 K) in 8 of decomposition, or 126 K (24%; +37 K) with graphite, against 86 K. Temperatures outside 50 to 650 °C count as those ends, and without graphite 9 of the 15 precursors didn't decompose below 650 °C. Most of the processes that grew the metal burn the ligands of Ru, Rh or Ir, and none confirms the model's growth from a chloride, or of a silicide or an aluminide.", "Against the tabulated enthalpies of 26 whole reactions of 12 precursors (halides, carbonyls and RuO₄), for each molecule of precursor, the mean absolute error was 1.57 eV (47% of the mean size) in rev-vdW-DF2, 1.59 (47%) in r²SCAN+rVV10, 1.94 (57%) in optB88-vdW and 1.76 (52%) in RPBE. Every one was too far uphill in every method, so the methods' spread doesn't show this error. VASP repeated three of them in all but RPBE, and was a further 0.05 to 0.36 eV uphill (2% to 13% of the error). In rev-vdW-DF2, 93 differences between them of over 0.3 eV (5.1 on average) were 15% off, and 95% had the right sign. So rev-vdW-DF2 missed our pass mark (0.5 eV and 15%). For 3 that burn two precursors' ligands, the mean absolute error was 5.53 eV (8.9% of the mean size) in rev-vdW-DF2, 4.46 (7.1%) in r²SCAN+rVV10, 5.67 (9.1%) in optB88-vdW and 4.88 (7.8%) in RPBE. So rev-vdW-DF2 missed our pass mark (the same).", "Against 15 barriers of small molecules on Ru, Rh, Ir and NiAl, derived from measurements (three are those of functionals that match molecular beams, one of them RPBE), the mean absolute error was 0.41 eV (46% of the mean size) in rev-vdW-DF2, 0.50 (55%) in r²SCAN+rVV10, 0.35 (39%) in optB88-vdW and 0.16 (18%) in RPBE. On average rev-vdW-DF2 put the 7 from the gas 0.56 eV (77%) too low, the 5 splittings on the surface 0.29 eV (31%) too low and the 3 recombinations 0.28 eV (22%) too high. In rev-vdW-DF2, 29 differences between them of over 0.2 eV (0.87 on average) were 58% off, and 86% had the right sign. So rev-vdW-DF2 missed our pass mark (0.2 eV and 25%, with differences under 50% off and 85% right in sign). RPBE met it. Trends between faces are barely tested. No measured case had a halogen, a precursor or a large ligand, or was on Mo or a silicide.", "Against 9 binding energies of H, O and small molecules on Ru, Rh and Ir, derived from measurements, the mean absolute error was 0.33 eV (29% of the mean size) in rev-vdW-DF2, 0.49 (43%) in r²SCAN+rVV10, 0.33 (29%) in optB88-vdW and 0.29 (25%) in RPBE. In rev-vdW-DF2, all of them were too strong. RPBE's error is mostly that of NH₃ and two alkanes, which it binds too weakly or not at all. In rev-vdW-DF2, 7 differences between them of over 0.2 eV (0.61 on average) were 25% off, and 100% had the right sign. So rev-vdW-DF2 missed our pass mark (0.2 eV and 25%, with differences under 50% off and 85% right in sign). Trends between faces are barely tested. No measured case had a halogen, a precursor or a large ligand, or was on Mo or a compound."], "this_network": {"fragments": 142, "steps": {"with a saddle": 247, "with no saddle on their lowest proposed path": 3, "with an estimated top": 2, "left out for want of a value": 1}, "layers": 13, "left_out": ["Rh(cod)(Cp)* + O* → Rh(Cp)* + cyclo[CH(O)CH2CH2CHCHCH2CH2CH]*"]}, "how_steps_are_given": "Each functional's list is the reaction energy and the barrier (electronic, in eV), and log10 of the rate constant per second at 200, 300 and 400 °C. All are for the bare face, and count from reactants that lie apart, so crowding changes them. A rate is the constant times each reactant's coverage, and a landing's is for one site at its dose's pressure. The bonds and the prefactor are rev-vdW-DF2's, and the prefactor goes with the electronic barrier at 300 °C. The lists of fastest steps rank only scissions, chosen transfers and desorption, and not additions or most other reverse steps, which may be faster.", "cycle": {"simulation": "rev-vdW-DF2's at 300 °C", "outcome": "self-limited growth", "its last cycle's balance for each Rh atom, to two figures, without traces but with side reactions, which an endless supply of gas can make huge": "Rh(cod)Cp(g) + 64000 O3(g) + 7.5 H2(g) → Rh(s) + 13 CO2(g) + 96000 O2(g) + 16 H2O(g)", "route": "One closed route along that cycle's net flows, for one unit of Rh. Others run beside it, so its net reaction needn't be the balance. On balance this route takes up no H2.", "net": {"reaction": "Rh(cod)Cp(g) + 69/2 O3(g) → Rh(s) + 13 CO2(g) + 69/2 O2(g) + 17/2 H2O(g)", "electronic energy, and free energy at 200, 300 and 400 °C with each gas at 1 bar, in eV": {"rev-vdW-DF2": [-117.1, -130.92, -133.93, -136.86], "r²SCAN+rVV10": [-133.36, -147.18, -150.19, -153.12], "optB88-vdW": [-118.93, -132.75, -135.75, -138.69], "RPBE": [-122.1, -135.92, -138.93, -141.86]}, "agreement": "The functionals agree on the sign at 300 °C, where they differ by up to 16.26 eV, or 12% of its mean size.", "by_other_methods": {"about": "Enthalpy at 298 K, partly from measurement. The gases and the solid's free atoms are in each method, in Gaussians, with rev-vdW-DF2's vibrations. The atoms condense by their elements' measured enthalpies of sublimation (CRC Handbook, 2000), and a compound forms from its elements in rev-vdW-DF2. It has no spin–orbit coupling, whose lowering of a heavy atom would put deposition further downhill. No rate or simulation uses it. Against the tabulated enthalpies of 12 reductions of gaseous halides and oxides by H₂, the mean absolute error was 0.46 eV (20% of the mean size) in ωB97M-V, 0.55 (23%) in ωB97M(2) and 0.35 (15%) in CCSD(T). So ωB97M-V missed our pass mark (0.5 eV and 15%). On the 26 reactions by which the slabs' methods were checked, the mean absolute error was 0.72 eV (21% of the mean size) in ωB97M-V, 0.85 (25%) in ωB97M(2) and 0.32 (9.4%) in CCSD(T). On the 3 that burn ligands, the mean absolute error was 1.68 eV (2.7% of the mean size) in ωB97M-V, 1.68 (2.7%) in ωB97M(2) and 0.32 (2.1%) in CCSD(T) (on the 1 that gave a value). No scored case had Rh or Ir.", "enthalpy_at_25_°C_eV": {"CCSD(T)": -129.92, "ωB97M-V": -140.55, "ωB97M(2)": -138.78}}}, "doses": [{"dose": "Rh(cod)Cp", "sum": "Rh(cod)Cp(g) → Rh(s) + 13/4 CCHCHC* + 21/4 H2(g)", "steps": [{"step": "Rh(cod)Cp(g) → Rh(cod)(Cp)*", "rev-vdW-DF2": [-3.16, 0.0, 3.7, 3.6, 3.6], "r²SCAN+rVV10": [-3.76, 0.0, 3.7, 3.6, 3.6], "optB88-vdW": [-3.07, 0.0, 3.7, 3.6, 3.6], "RPBE": [0.18, 0.18, -3.4, -3.2, -3.0]}, {"step": "Rh(cod)(Cp)* → Rh(cod)* + (Cp)*", "rev-vdW-DF2": [-1.62, 0.24, 10.9, 11.3, 11.6], "r²SCAN+rVV10": [-1.64, 0.31, 10.1, 10.7, 11.1], "optB88-vdW": [-1.68, 0.18, 11.5, 11.8, 12.0], "RPBE": [-2.35, 0.09, 12.4, 12.6, 12.7], "bonds_at_the_saddle": "Rh–C 2.46 Å", "log10_prefactor": 13.4}, {"step": "Rh(cod)* → Rh(cyclo[CH2CH2CHCHCH2CHCHCH])* + H*", "rev-vdW-DF2": [-0.23, 0.53, 8.2, 8.9, 9.4], "r²SCAN+rVV10": [-0.33, 0.5, 8.4, 9.1, 9.6], "optB88-vdW": [-0.11, 0.66, 6.8, 7.8, 8.4], "RPBE": [-0.01, 0.69, 6.5, 7.5, 8.2], "bonds_at_the_saddle": "C–H 1.41 Å", "log10_prefactor": 13.6}, {"step": "Rh(cyclo[CH2CH2CHCHCH2CHCHCH])* → Rh* + cyclo[CH2CH2CHCHCH2CHCHCH]*", "note": "Its top is the highest of several saddles.", "rev-vdW-DF2": [0.02, 3.2, 5.0, 6.2], "r²SCAN+rVV10": [-0.01, 0.94, 2.9, 4.7, 6.0], "optB88-vdW": [-0.06, 0.77, 4.8, 6.3, 7.3], "RPBE": [0.14, 0.84, 4.1, 5.7, 6.8], "bonds_at_the_saddle": "Rh–C 2.87 Å", "log10_prefactor": 13.0}, {"step": "cyclo[CH2CH2CHCHCH2CHCHCH]* → cyclo[CCH2CH2CHCHCH2CHCH]* + H*", "rev-vdW-DF2": [-0.28, 0.34, 10.6, 11.0, 11.3], "r²SCAN+rVV10": [-0.32, 0.34, 10.6, 11.0, 11.3], "optB88-vdW": [-0.14, 0.5, 8.9, 9.6, 10.1], "RPBE": [-0.19, 0.47, 9.3, 9.9, 10.3], "bonds_at_the_saddle": "C–H 1.56 Å", "log10_prefactor": 14.0}, {"step": "cyclo[CCH2CH2CHCHCH2CHCH]* → cyclo[CCCH2CH2CHCHCH2CH]* + H*", "rev-vdW-DF2": [-0.18, 0.6, 8.4, 9.3, 9.9], "r²SCAN+rVV10": [-0.33, 0.52, 9.2, 10.0, 10.5], "optB88-vdW": [-0.11, 0.72, 7.1, 8.2, 9.0], "RPBE": [0.06, 0.88, 5.5, 6.9, 7.9], "bonds_at_the_saddle": "C–H 1.49 Å", "log10_prefactor": 14.6}, {"step": "cyclo[CCCH2CH2CHCHCH2CH]* → cyclo[CCCH2CH2CCHCH2CH]* + H*", "rev-vdW-DF2": [0.33, 0.77, 6.7, 7.9, 8.7], "r²SCAN+rVV10": [0.29, 0.78, 6.7, 7.8, 8.7], "optB88-vdW": [0.39, 0.84, 6.0, 7.3, 8.2], "RPBE": [0.49, 0.94, 4.9, 6.4, 7.5], "bonds_at_the_saddle": "C–H 1.72 Å", "log10_prefactor": 14.7}, {"step": "cyclo[CCCH2CH2CCHCH2CH]* → cyclo[CCCH2CH2CCCH2CH]* + H*", "rev-vdW-DF2": [-0.66, 0.28, 11.2, 11.5, 11.7], "r²SCAN+rVV10": [-0.75, 0.28, 11.2, 11.5, 11.7], "optB88-vdW": [-0.57, 0.39, 10.0, 10.5, 10.9], "RPBE": [-0.41, 0.56, 8.2, 9.1, 9.6], "bonds_at_the_saddle": "C–H 1.57 Å", "log10_prefactor": 14.0}, {"step": "cyclo[CCCH2CH2CCCH2CH]* → cyclo[CCCH2CHCCCHCH2]* + H*", "rev-vdW-DF2": [-0.08, 0.67, 7.1, 8.2, 8.9], "r²SCAN+rVV10": [-0.11, 0.69, 7.0, 8.0, 8.8], "optB88-vdW": [-0.02, 0.76, 6.1, 7.3, 8.2], "RPBE": [0.06, 0.82, 5.5, 6.8, 7.8], "bonds_at_the_saddle": "C–H 1.58 Å", "log10_prefactor": 14.1}, {"step": "cyclo[CCCH2CHCCCHCH2]* → CCHCH2CCCH2CHC*", "rev-vdW-DF2": [-0.37, 4.0, 5.6, 6.8], "r²SCAN+rVV10": [-0.47, 0.91, 4.1, 5.7, 6.9], "optB88-vdW": [-0.29, 0.95, 3.6, 5.4, 6.6], "RPBE": [-0.28, 3.9, 5.6, 6.8], "bonds_at_the_saddle": "C–C 1.94 Å", "log10_prefactor": 13.7}, {"step": "CCHCH2CCCH2CHC* → CCHCH2CCCHCHC* + H*", "rev-vdW-DF2": [-0.51, 0.56, 8.4, 9.3, 9.9], "r²SCAN+rVV10": [-0.62, 0.53, 8.8, 9.6, 10.1], "optB88-vdW": [-0.47, 0.63, 7.6, 8.6, 9.3], "RPBE": [-0.52, 0.56, 8.4, 9.3, 9.9], "bonds_at_the_saddle": "C–H 1.52 Å", "log10_prefactor": 14.2}, {"step": "CCHCH2CCCHCHC* → CCH2CHC* + CCHCHC*", "rev-vdW-DF2": [-0.07, 1.6, -3.7, -0.7, 1.4], "r²SCAN+rVV10": [-0.24, 1.55, -3.2, -0.3, 1.7], "optB88-vdW": [0.0, 1.69, -4.6, -1.5, 0.7], "RPBE": [-0.09, 1.65, -4.2, -1.1, 1.0], "bonds_at_the_saddle": "C–C 1.97 Å", "log10_prefactor": 13.4}, {"step": "(Cp)* → cyclo[CCHCHCHCH]* + H*", "rev-vdW-DF2": [0.12, 0.76, 6.8, 8.0, 8.8], "r²SCAN+rVV10": [-0.07, 0.64, 8.1, 9.1, 9.7], "optB88-vdW": [0.25, 0.91, 5.2, 6.7, 7.7], "RPBE": [0.53, 1.18, 2.4, 4.4, 5.7], "bonds_at_the_saddle": "C–H 1.58 Å", "log10_prefactor": 14.7}, {"step": "cyclo[CCHCHCHCH]* → cyclo[CCCHCHCH]* + H*", "rev-vdW-DF2": [0.24, 0.83, 5.5, 6.8, 7.7], "r²SCAN+rVV10": [0.27, 0.91, 4.6, 6.1, 7.1], "optB88-vdW": [0.27, 0.9, 4.8, 6.2, 7.3], "RPBE": [0.31, 0.83, 5.5, 6.8, 7.8], "bonds_at_the_saddle": "C–H 1.57 Å", "log10_prefactor": 14.1}, {"step": "cyclo[CCCHCHCH]* → CCHCHCHC*", "rev-vdW-DF2": [-1.0, 0.44, 9.0, 9.8, 10.3], "r²SCAN+rVV10": [-1.07, 0.44, 9.1, 9.8, 10.4], "optB88-vdW": [-1.0, 0.48, 8.6, 9.4, 10.0], "RPBE": [-1.07, 0.36, 9.9, 10.5, 10.9], "bonds_at_the_saddle": "C–C 1.85 Å", "log10_prefactor": 13.7}, {"step": "CCHCHCHC* → CHCHC* + CHC*", "times": "1/4", "rev-vdW-DF2": [-0.08, 1.17, 1.4, 3.5, 5.0], "r²SCAN+rVV10": [-0.24, 1.15, 1.6, 3.7, 5.1], "optB88-vdW": [-0.01, 1.24, 0.7, 2.9, 4.4], "RPBE": [-0.09, 1.22, 0.9, 3.0, 4.6], "bonds_at_the_saddle": "C–C 2.01 Å", "log10_prefactor": 13.8}, {"step": "CCHCHCHC* → CCHCHCC* + H*", "times": "3/4", "rev-vdW-DF2": [0.41, 1.03, 3.8, 5.5, 6.7], "r²SCAN+rVV10": [0.3, 0.99, 4.3, 5.9, 7.0], "optB88-vdW": [0.52, 1.15, 2.6, 4.5, 5.9], "RPBE": [0.51, 1.13, 2.8, 4.7, 6.0], "bonds_at_the_saddle": "C–H 1.72 Å", "log10_prefactor": 14.6}, {"step": "CCHCHCC* → CCHCHC* + C*", "times": "3/4", "rev-vdW-DF2": [-0.3, 1.31, -0.2, 2.2, 3.9], "r²SCAN+rVV10": [-0.46, 1.33, -0.4, 2.0, 3.7], "optB88-vdW": [-0.18, 1.4, -1.1, 1.4, 3.2], "RPBE": [-0.21, 1.4, -1.1, 1.4, 3.2], "bonds_at_the_saddle": "C–C 2.03 Å", "log10_prefactor": 13.7}, {"step": "CCH2CHC* → CCHCHC* + H*", "rev-vdW-DF2": [-0.33, 0.63, 8.0, 8.9, 9.6], "r²SCAN+rVV10": [-0.41, 0.62, 8.1, 9.0, 9.6], "optB88-vdW": [-0.25, 0.74, 6.9, 8.0, 8.7], "RPBE": [-0.19, 0.75, 6.7, 7.8, 8.6], "bonds_at_the_saddle": "C–H 1.41 Å", "log10_prefactor": 14.4}, {"step": "CHCHC* → CCHC* + H*", "times": "1/4", "rev-vdW-DF2": [0.36, 0.97, 4.5, 6.1, 7.2], "r²SCAN+rVV10": [0.32, 0.97, 4.5, 6.1, 7.2], "optB88-vdW": [0.46, 1.09, 3.3, 5.1, 6.4], "RPBE": [0.5, 1.13, 2.9, 4.8, 6.1], "bonds_at_the_saddle": "C–H 1.56 Å", "log10_prefactor": 14.7}, {"step": "CHC* + C* → CCHC*", "times": "1/4", "rev-vdW-DF2": [0.89, 1.95, -7.6, -3.9, -1.4], "r²SCAN+rVV10": [1.07, 2.07, -8.8, -5.0, -2.3], "optB88-vdW": [0.8, 2.01, -8.2, -4.4, -1.8], "RPBE": [0.83, 1.99, -8.0, -4.3, -1.7], "bonds_at_the_saddle": "C–C 1.80 Å", "log10_prefactor": 13.2}, {"step": "CCHC* + C* → CCHCC*", "times": "1/2", "rev-vdW-DF2": [0.58, 1.49, -2.5, 0.2, 2.2], "r²SCAN+rVV10": [0.74, 1.67, -4.4, -1.3, 0.8], "optB88-vdW": [0.57, 1.51, -2.7, 0.1, 2.0], "RPBE": [0.64, 1.52, -2.8, 0.0, 2.0], "bonds_at_the_saddle": "C–C 1.96 Å", "log10_prefactor": 13.3}, {"step": "CCHCC* + H* → CCHCHC*", "times": "1/2", "rev-vdW-DF2": [-0.57, 0.58, 6.7, 7.8, 8.6], "r²SCAN+rVV10": [-0.58, 0.64, 6.1, 7.3, 8.2], "optB88-vdW": [-0.7, 0.6, 6.5, 7.7, 8.5], "RPBE": [-0.71, 0.6, 6.6, 7.7, 8.5], "bonds_at_the_saddle": "C–H 1.64 Å", "log10_prefactor": 13.0}, {"step": "2 H* → H2*, with no saddle by assumption", "times": "21/4", "note": "Many starts of H2* fell apart as they relaxed on the learned potential PET-MAD, so the simulation lets it split and rejoin with no saddle, beside any path that has one. DFT didn't test that.", "reaction_energy_eV": {"rev-vdW-DF2": 0.54, "r²SCAN+rVV10": 0.6, "optB88-vdW": 0.52, "RPBE": 0.48}}, {"step": "H2* → H2(g)", "times": "21/4", "rev-vdW-DF2": [0.59, 0.59, 8.3, 9.3, 10.0], "r²SCAN+rVV10": [0.75, 0.75, 6.5, 7.8, 8.7], "optB88-vdW": [0.52, 0.52, 9.0, 9.8, 10.4], "RPBE": [0.38, 0.38, 10.5, 11.1, 11.5], "log10_prefactor": 14.4}, {"step": "Rh* → Rh(s)", "reaction_energy_eV": {"rev-vdW-DF2": -0.4, "r²SCAN+rVV10": -0.39, "optB88-vdW": -0.38, "RPBE": -0.34}}]}, {"dose": "O3", "sum": "13/4 CCHCHC* + 69/2 O3(g) → 13 CO2(g) + 69/2 O2(g) + 13/4 H2O(g) + 21/4 O*", "steps": [{"step": "O3(g) → O3*", "times": "69/2", "rev-vdW-DF2": [-3.05, 0.0, 5.1, 5.0, 5.0], "r²SCAN+rVV10": [-3.37, 0.0, 5.1, 5.0, 5.0], "optB88-vdW": [-3.12, 0.0, 5.1, 5.0, 5.0], "RPBE": [-2.37, 0.0, 5.1, 5.0, 5.0]}, {"step": "O3* → O2* + O*, with no saddle by assumption", "times": "69/2", "note": "Many starts of O3* fell apart as they relaxed on the learned potential PET-MAD, so the simulation lets it split and rejoin with no saddle, beside any path that has one. DFT didn't test that.", "reaction_energy_eV": {"rev-vdW-DF2": -2.81, "r²SCAN+rVV10": -2.96, "optB88-vdW": -2.83, "RPBE": -2.73}}, {"step": "CCHCHC* + O* → CCHCHCO*", "times": "13/4", "rev-vdW-DF2": [0.19, 1.17, 0.2, 2.3, 3.9], "r²SCAN+rVV10": [0.28, 1.21, -0.2, 2.1, 3.6], "optB88-vdW": [0.14, 1.19, 0.0, 2.2, 3.8], "RPBE": [0.21, 1.35, -1.7, 0.8, 2.6], "bonds_at_the_saddle": "C–O 1.86 Å", "log10_prefactor": 12.7}, {"step": "CCHCHCO* → CHCHC* + CO*", "times": "13/4", "rev-vdW-DF2": [-1.01, 0.23, 11.3, 11.8, 12.1], "r²SCAN+rVV10": [-1.1, 0.21, 11.5, 11.9, 12.2], "optB88-vdW": [-1.05, 0.22, 11.4, 11.8, 12.2], "RPBE": [-1.38, 0.0, 13.0, 13.1, 13.1], "bonds_at_the_saddle": "C–C 1.77 Å", "log10_prefactor": 13.8}, {"step": "CHCHC* + O* → CHCHCO*", "times": "13/4", "rev-vdW-DF2": [0.47, 1.35, -1.5, 0.9, 2.7], "r²SCAN+rVV10": [0.49, 1.38, -1.9, 0.7, 2.5], "optB88-vdW": [0.41, 1.37, -1.8, 0.7, 2.5], "RPBE": [0.44, 1.55, -3.6, -0.8, 1.2], "bonds_at_the_saddle": "C–O 1.95 Å", "log10_prefactor": 12.8}, {"step": "CHCHCO* → C2H2* + CO*", "times": "13/4", "rev-vdW-DF2": [-1.02, 0.44, 9.1, 9.8, 10.4], "r²SCAN+rVV10": [-1.07, 0.43, 9.2, 9.9, 10.5], "optB88-vdW": [-0.97, 0.51, 8.3, 9.2, 9.9], "RPBE": [-1.09, 0.49, 8.6, 9.4, 10.0], "bonds_at_the_saddle": "C–C 1.77 Å", "log10_prefactor": 13.7}, {"step": "C2H2* → CHC* + H*", "times": "13/4", "rev-vdW-DF2": [-0.43, 0.21, 12.4, 12.6, 12.7], "r²SCAN+rVV10": [-0.5, 0.18, 12.7, 12.8, 12.9], "optB88-vdW": [-0.37, 0.28, 11.5, 11.9, 12.1], "RPBE": [-0.44, 0.2, 12.4, 12.6, 12.7], "bonds_at_the_saddle": "C–H 1.55 Å", "log10_prefactor": 14.4}, {"step": "CHC* + O* → CHCO*", "times": "13/4", "rev-vdW-DF2": [0.33, 1.75, -5.6, -2.4, -0.1], "r²SCAN+rVV10": [0.32, 1.8, -6.2, -2.8, -0.5], "optB88-vdW": [0.32, 1.77, -5.8, -2.5, -0.2], "RPBE": [0.39, 1.92, -7.5, -3.9, -1.4], "bonds_at_the_saddle": "C–O 1.99 Å", "log10_prefactor": 13.0}, {"step": "CHCO* → CO* + CH*", "times": "13/4", "rev-vdW-DF2": [-0.8, 0.64, 7.1, 8.3, 9.1], "r²SCAN+rVV10": [-0.82, 0.8, 5.5, 6.9, 8.0], "optB88-vdW": [-0.8, 0.64, 7.1, 8.3, 9.1], "RPBE": [-1.05, 0.3, 10.8, 11.3, 11.7], "bonds_at_the_saddle": "C–C 1.64 Å", "log10_prefactor": 13.9}, {"step": "O2* → O2(g)", "times": "69/2", "rev-vdW-DF2": [2.22, 2.22, -6.6, -2.6, 0.2], "r²SCAN+rVV10": [2.15, 2.15, -5.9, -2.0, 0.7], "optB88-vdW": [2.24, 2.24, -6.9, -2.8, 0.0], "RPBE": [1.64, 1.64, -0.4, 2.5, 4.5], "log10_prefactor": 16.9}, {"step": "CH* + O* → HCO*", "times": "13/4", "rev-vdW-DF2": [0.38, 1.07, 1.2, 3.2, 4.6], "r²SCAN+rVV10": [0.35, 1.11, 0.8, 2.8, 4.3], "optB88-vdW": [0.37, 1.05, 1.4, 3.3, 4.7], "RPBE": [0.5, 1.2, -0.2, 2.0, 3.6], "bonds_at_the_saddle": "C–O 1.87 Å", "log10_prefactor": 12.6}, {"step": "HCO* → CO* + H*", "times": "13/4", "rev-vdW-DF2": [-0.99, 0.09, 13.0, 13.1, 13.1], "r²SCAN+rVV10": [-0.93, 0.09, 13.0, 13.1, 13.1], "optB88-vdW": [-1.05, 0.11, 12.9, 13.0, 13.1], "RPBE": [-1.36, 0.05, 13.0, 13.1, 13.1], "bonds_at_the_saddle": "C–H 1.42 Å", "log10_prefactor": 13.9}, {"step": "CO* + O* → CO2*", "times": "13", "rev-vdW-DF2": [0.62, 1.23, -1.0, 1.3, 2.9], "r²SCAN+rVV10": [0.47, 1.14, -0.1, 2.0, 3.5], "optB88-vdW": [0.7, 1.29, -1.7, 0.7, 2.4], "RPBE": [1.05, 1.63, -5.2, -2.2, -0.1], "bonds_at_the_saddle": "C–O 1.89 Å", "log10_prefactor": 12.1}, {"step": "CO2* → CO2(g)", "times": "13", "rev-vdW-DF2": [0.69, 0.69, 9.2, 10.5, 11.4], "r²SCAN+rVV10": [1.05, 1.05, 5.5, 7.4, 8.7], "optB88-vdW": [0.61, 0.61, 10.0, 11.2, 11.9], "RPBE": [-0.37, 0.0, 13.0, 13.1, 13.1], "log10_prefactor": 16.6}, {"step": "H* + O* → OH*", "times": "13/4", "rev-vdW-DF2": [-0.11, 0.82, 5.0, 6.4, 7.4], "r²SCAN+rVV10": [-0.13, 0.86, 4.5, 6.1, 7.1], "optB88-vdW": [-0.13, 0.88, 4.3, 5.9, 7.0], "RPBE": [-0.14, 0.95, 3.6, 5.3, 6.5], "bonds_at_the_saddle": "O–H 1.46 Å", "log10_prefactor": 13.6}, {"step": "OH* + H* → H2O*", "times": "13/4", "rev-vdW-DF2": [0.49, 1.13, 2.1, 4.1, 5.5], "r²SCAN+rVV10": [0.58, 1.23, 1.0, 3.2, 4.7], "optB88-vdW": [0.49, 1.18, 1.5, 3.6, 5.1], "RPBE": [0.4, 1.26, 0.7, 2.9, 4.5], "bonds_at_the_saddle": "O–H 1.38 Å", "log10_prefactor": 14.0}, {"step": "H2O* → H2O(g)", "times": "13/4", "rev-vdW-DF2": [0.65, 0.65, 8.3, 9.4, 10.0], "r²SCAN+rVV10": [0.8, 0.8, 6.8, 8.1, 8.9], "optB88-vdW": [0.65, 0.65, 8.3, 9.3, 10.0], "RPBE": [0.23, 0.23, 12.8, 13.0, 13.1], "log10_prefactor": 15.1}]}, {"dose": "H2", "sum": "21/4 H2(g) + 21/4 O* → 21/4 H2O(g)", "steps": [{"step": "H2(g) → H2*", "times": "21/4", "rev-vdW-DF2": [-0.59, 0.0, 5.8, 5.7, 5.7], "r²SCAN+rVV10": [-0.75, 0.0, 5.8, 5.7, 5.7], "optB88-vdW": [-0.52, 0.0, 5.8, 5.7, 5.7], "RPBE": [-0.38, 0.0, 5.8, 5.7, 5.7]}, {"step": "H2* → 2 H*, with no saddle by assumption", "times": "21/4", "note": "Many starts of H2* fell apart as they relaxed on the learned potential PET-MAD, so the simulation lets it split and rejoin with no saddle, beside any path that has one. DFT didn't test that.", "reaction_energy_eV": {"rev-vdW-DF2": -0.54, "r²SCAN+rVV10": -0.6, "optB88-vdW": -0.52, "RPBE": -0.48}}, {"step": "H* + O* → OH*", "times": "21/2", "values": "as above"}, {"step": "2 OH* → H2O* + O*", "times": "21/4", "rev-vdW-DF2": [0.6, 0.68, 6.3, 7.4, 8.1], "r²SCAN+rVV10": [0.72, 0.75, 5.6, 6.7, 7.6], "optB88-vdW": [0.62, 0.68, 6.3, 7.3, 8.1], "RPBE": [0.54, 0.8, 5.0, 6.3, 7.2], "bonds_at_the_saddle": "O–H 1.30 Å, H–O 1.16 Å", "log10_prefactor": 13.3}, {"step": "H2O* → H2O(g)", "times": "21/4", "values": "as above"}]}]}, "competing_reactions": {"fastest_steps_of_each_reactant_and_ligand": {"Rh(cod)(Cp)*": [{"step": "Rh(cod)(Cp)* → Rh(cod)* + (Cp)*", "values": "as above"}, {"step": "Rh(cod)(Cp)* → Rh(cyclo[CCH2CH2CHCHCH2CH2CH])(Cp)* + H*", "rev-vdW-DF2": [-1.56, 0.34, 10.4, 10.9, 11.2], "r²SCAN+rVV10": [-1.69, 0.33, 10.5, 11.0, 11.3], "optB88-vdW": [-1.51, 0.42, 9.5, 10.2, 10.6], "RPBE": [-1.81, 0.36, 10.1, 10.7, 11.0], "bonds_at_the_saddle": "C–H 1.56 Å", "log10_prefactor": 13.9}, {"step": "Rh(cod)(Cp)* → Rh(cyclo[CCHCHCHCH])(cod)* + H*", "rev-vdW-DF2": [-1.13, 0.47, 9.7, 10.4, 10.8], "r²SCAN+rVV10": [-1.21, 0.38, 10.7, 11.1, 11.5], "optB88-vdW": [-1.06, 0.62, 8.1, 9.1, 9.7], "RPBE": [-1.47, 0.48, 9.6, 10.3, 10.8], "bonds_at_the_saddle": "C–H 1.57 Å", "log10_prefactor": 14.5}, {"step": "Rh(cod)(Cp)* → Rh(cod)Cp(g)", "rev-vdW-DF2": [3.16, 3.16, -15.5, -9.5, -5.3], "r²SCAN+rVV10": [3.76, 3.76, -21.9, -14.8, -9.8], "optB88-vdW": [3.07, 3.07, -14.5, -8.6, -4.6], "RPBE": [-0.18, 0.0, 13.0, 13.1, 13.1], "log10_prefactor": 18.3}], "O3*": [{"step": "O3* → O2* + O*", "note": "Its lowest proposed path had no saddle. Any further barrier is the height of a pose on that path over the lowest one.", "rev-vdW-DF2": [-2.81, 0.03, 11.3, 11.3, 11.4], "r²SCAN+rVV10": [-2.96, 0.0, 13.0, 13.1, 12.9], "optB88-vdW": [-2.83, 0.03, 11.2, 11.3, 11.3], "RPBE": [-2.73, 0.51, 6.2, 7.2, 7.8], "log10_prefactor": 11.6}, {"step": "O3* → O3(g)", "rev-vdW-DF2": [3.05, 3.05, -16.2, -10.7, -6.8], "r²SCAN+rVV10": [3.37, 3.37, -19.6, -13.5, -9.2], "optB88-vdW": [3.12, 3.12, -17.0, -11.4, -7.4], "RPBE": [2.37, 2.37, -9.0, -4.7, -1.8], "log10_prefactor": 16.1}], "H2*": [{"step": "H2* → 2 H*", "rev-vdW-DF2": [-0.54, 0.01, 13.0, 13.1, 13.1], "r²SCAN+rVV10": [-0.6, 0.0, 13.0, 13.1, 13.1], "optB88-vdW": [-0.52, 0.03, 13.0, 13.1, 13.1], "RPBE": [-0.48, 0.02, 13.0, 13.1, 13.1], "bonds_at_the_saddle": "H–H 1.06 Å", "log10_prefactor": 13.2}, {"step": "H2* → H2(g)", "values": "as above"}], "cod*": [{"step": "cod* → cyclo[CH2CH2CHCHCH2CHCHCH]* + H*", "rev-vdW-DF2": [-0.4, 0.34, 10.2, 10.6, 10.9], "r²SCAN+rVV10": [-0.5, 0.29, 10.7, 11.0, 11.2], "optB88-vdW": [-0.35, 0.43, 9.2, 9.8, 10.2], "RPBE": [-0.14, 0.59, 7.5, 8.4, 9.0], "bonds_at_the_saddle": "C–H 1.37 Å", "log10_prefactor": 13.6}, {"step": "cod* → cyclo[CCH2CH2CHCHCH2CH2CH]* + H*", "rev-vdW-DF2": [-0.22, 0.4, 9.7, 10.2, 10.6], "r²SCAN+rVV10": [-0.31, 0.39, 9.8, 10.3, 10.6], "optB88-vdW": [-0.05, 0.56, 8.0, 8.8, 9.4], "RPBE": [0.02, 0.67, 6.9, 7.8, 8.5], "bonds_at_the_saddle": "C–H 1.57 Å", "log10_prefactor": 13.8}, {"step": "cod* + O* → cyclo[CCH2CH2CHCHCH2CH2CH]* + OH*", "rev-vdW-DF2": [-0.33, 1.13, 2.6, 4.4, 5.7], "r²SCAN+rVV10": [-0.44, 1.17, 2.2, 4.1, 5.4], "optB88-vdW": [-0.19, 1.2, 1.9, 3.8, 5.2], "RPBE": [-0.12, 1.48, -1.0, 1.4, 3.1], "bonds_at_the_saddle": "C–H 1.44 Å, H–O 1.25 Å", "log10_prefactor": 14.4}, {"step": "cod* → cod(g)", "rev-vdW-DF2": [2.73, 2.73, -10.5, -5.5, -2.0], "r²SCAN+rVV10": [3.17, 3.17, -15.2, -9.4, -5.3], "optB88-vdW": [2.69, 2.69, -10.1, -5.2, -1.7], "RPBE": [0.95, 0.95, 8.3, 10.1, 11.2], "log10_prefactor": 18.5}], "(Cp)*": [{"step": "(Cp)* → cyclo[CCHCHCHCH]* + H*", "values": "as above"}, {"step": "(Cp)* + O* → cyclo[CCHCHCHCH]* + OH*", "rev-vdW-DF2": [0.01, 1.24, 1.2, 3.2, 4.7], "r²SCAN+rVV10": [-0.21, 1.21, 1.5, 3.5, 4.9], "optB88-vdW": [0.12, 1.33, 0.2, 2.4, 4.0], "RPBE": [0.39, 1.58, -2.4, 0.2, 2.1], "bonds_at_the_saddle": "C–H 1.45 Å, H–O 1.18 Å", "log10_prefactor": 14.1}]}, "the_precursor_alone": {"about": "One dose and purge of the precursor on the clean face at 400 °C, in rev-vdW-DF2's simulation.", "gases_given_off_less_taken_up_per_nm2": {"H2(g)": 8.6, "Rh(cod)Cp(g)": -1.4, "C2H2(g)": 0.22}, "left_on_each_nm2": {"CCHCC*": 2.0, "CCHC*": 1.5, "CCHCHC*": 0.96, "C2*": 0.26, "CHCCCHCHC*": 0.079}, "one_of_its_routes": "Rh(cod)Cp(g) → Rh(s) + 2 CCHCHC* + 5/3 CCHC* + 17/3 H2(g)", "steps": [{"step": "Rh(cod)Cp(g) → Rh(cod)(Cp)*", "values": "as above"}, {"step": "Rh(cod)(Cp)* → Rh(cod)* + (Cp)*", "values": "as above"}, {"step": "Rh(cod)* → Rh(cyclo[CH2CH2CHCHCH2CHCHCH])* + H*", "values": "as above"}, {"step": "Rh(cyclo[CH2CH2CHCHCH2CHCHCH])* → Rh* + cyclo[CH2CH2CHCHCH2CHCHCH]*", "values": "as above"}, {"step": "cyclo[CH2CH2CHCHCH2CHCHCH]* → cyclo[CCH2CH2CHCHCH2CHCH]* + H*", "values": "as above"}, {"step": "cyclo[CCH2CH2CHCHCH2CHCH]* → cyclo[CCCH2CH2CHCHCH2CH]* + H*", "values": "as above"}, {"step": "cyclo[CCCH2CH2CHCHCH2CH]* → cyclo[CCCH2CH2CCHCH2CH]* + H*", "values": "as above"}, {"step": "cyclo[CCCH2CH2CCHCH2CH]* → cyclo[CCCH2CH2CCCH2CH]* + H*", "values": "as above"}, {"step": "cyclo[CCCH2CH2CCCH2CH]* → cyclo[CCCH2CHCCCHCH2]* + H*", "values": "as above"}, {"step": "cyclo[CCCH2CHCCCHCH2]* → CCHCH2CCCH2CHC*", "values": "as above"}, {"step": "CCHCH2CCCH2CHC* → CCHCH2CCCHCHC* + H*", "values": "as above"}, {"step": "CCHCH2CCCHCHC* → CCH2CHC* + CCHCHC*", "values": "as above"}, {"step": "(Cp)* → cyclo[CCHCHCHCH]* + H*", "values": "as above"}, {"step": "cyclo[CCHCHCHCH]* → cyclo[CCCHCHCH]* + H*", "values": "as above"}, {"step": "cyclo[CCCHCHCH]* → CCHCHCHC*", "values": "as above"}, {"step": "CCHCHCHC* → CHCHC* + CHC*", "values": "as above"}, {"step": "CCH2CHC* → CCHCHC* + H*", "values": "as above"}, {"step": "CHCHC* → CCHC* + H*", "values": "as above"}, {"step": "CHC* → C2* + H*", "times": "1/3", "rev-vdW-DF2": [0.39, 1.05, 3.4, 5.1, 6.4], "r²SCAN+rVV10": [0.32, 1.05, 3.4, 5.2, 6.4], "optB88-vdW": [0.44, 1.11, 2.7, 4.6, 5.9], "RPBE": [0.48, 1.13, 2.5, 4.5, 5.8], "bonds_at_the_saddle": "C–H 1.56 Å", "log10_prefactor": 14.4}, {"step": "C2* → 2 C*", "times": "1/3", "rev-vdW-DF2": [-0.57, 1.45, -1.9, 0.8, 2.6], "r²SCAN+rVV10": [-0.72, 1.53, -2.7, 0.1, 2.0], "optB88-vdW": [-0.42, 1.48, -2.2, 0.5, 2.3], "RPBE": [-0.5, 1.4, -1.4, 1.2, 2.9], "bonds_at_the_saddle": "C–C 1.93 Å", "log10_prefactor": 13.5}, {"step": "CHC* + C* → CCHC*", "times": "2/3", "values": "as above"}, {"step": "2 H* → H2*, with no saddle by assumption", "times": "17/3", "values": "as above"}, {"step": "H2* → H2(g)", "times": "17/3", "values": "as above"}, {"step": "Rh* → Rh(s)", "values": "as above"}]}, "by_thermodynamics": {"about": "Each reactant's most favourable overall reaction by itself or with the film, whatever its rate, among the calculated solids and this network's gases, by rev-vdW-DF2's free energy at 300 °C.", "Rh(cod)Cp": {"reaction": "Rh(cod)Cp(g) → Rh(s) + 35/4 C(s) + 17/4 CH4(g)", "electronic energy, and free energy at 200, 300 and 400 °C with each gas at 1 bar, in eV": {"rev-vdW-DF2": [-5.31, -7.59, -8.02, -8.43], "r²SCAN+rVV10": [-5.47, -7.75, -8.17, -8.58], "optB88-vdW": [-5.5, -7.78, -8.2, -8.61], "RPBE": [-4.63, -6.91, -7.34, -7.74]}, "agreement": "The functionals agree on the sign at 300 °C, where they differ by up to 0.86 eV, or 11% of its mean size."}, "O3": {"reaction": "3/2 Rh(s) + O3(g) → 3/2 RhO2(s)", "electronic energy, and free energy at 200, 300 and 400 °C with each gas at 1 bar, in eV": {"rev-vdW-DF2": [-5.55, -4.43, -4.21, -3.99], "r²SCAN+rVV10": [-6.35, -5.22, -5.01, -4.79], "optB88-vdW": [-5.94, -4.82, -4.6, -4.38], "RPBE": [-4.22, -3.1, -2.88, -2.67]}, "agreement": "The functionals agree on the sign at 300 °C, where they differ by up to 2.13 eV, or 51% of its mean size."}, "H2": "none"}, "decomposition_in_the_gas": {"method": "Single points in Gaussian bases in our DFT code, on PBE0-D3(BJ) structures, for the single steps that a search with the learned potential OrbMol-v2 found likeliest. Saddles have transition-state theory's rates, and bonds that break without one a ceiling, from rejoining at every collision. The rates are for 10 Pa of the vapour in 100 Pa of N2, and are forward ones alone, so less is lost where the products rejoin. Surfaces, chains and routes of several steps aren't counted, and can be far faster. Against 5 measured rates of silanes' and aluminium alkyls' eliminations at high pressure, the rates were off by a mean factor of 18.1 in ωB97M-V, 19.8 in PBE0-D3(BJ) and 86.0 in r²SCAN-D4. As free-energy barriers, in ωB97M-V, 8 differences between them of over 0.2 eV (0.68 on average) were 29% off, and 100% had the right sign. So ωB97M-V missed our pass mark (tenfold, with differences under 50% off and 85% right in sign). No transition metal's rate was checked, nor the slowing at low pressure. These rates aren't in the simulation.", "Rh(cod)Cp": {"fastest_at_400_°C": "Rh(cod)Cp → RhCp + cod", "doubts": ["A cyclic diene can pass its hydrogens to the metal and on to another ligand, or lose them as H2, in several steps, which the total lacks.", "Some of these results are doubtful; see the notes after them."], "log10 of a ceiling on the calculated channels' forward rate per second at 200, 300 and 400 °C": {"ωB97M-V": [-16.3, -9.9, -5.5], "PBE0-D3(BJ)": [-18.6, -11.9, -7.1], "r²SCAN-D4": [-21.1, -14.0, -8.9], "ωB97M(2)": [-23.5, -15.9, -10.6], "CCSD(T)": [-22.4, -15.0, -9.7]}, "notes_on_the_results": {"doubts": ["The fastest channel, Rh(cod)Cp → RhCp + cod, needs a change of spin, so its real rate may be lower by many powers of ten.", "ωB97M-V's energy of Rh(cod)Cp → RhCp + cod is 55 kJ/mol below CCSD(T)'s 396 (both electronic), so the main value is unsure."]}}, "O3": {"fastest_at_400_°C": "O3 → O2 + O", "log10 of a ceiling on the calculated channels' forward rate per second at 200, 300 and 400 °C": {"ωB97M-V": [0.5, 1.8, 2.7], "PBE0-D3(BJ)": [0.5, 1.8, 2.7], "r²SCAN-D4": [-1.4, 0.2, 1.4], "ωB97M(2)": [0.3, 1.6, 2.5], "CCSD(T)": [-1.6, 0.1, 1.3]}}, "H2": {"fastest_at_400_°C": "H2 → 2 H", "log10 of a ceiling on the calculated channels' forward rate per second at 200, 300 and 400 °C": {"ωB97M-V": [-39.8, -31.6, -25.8], "PBE0-D3(BJ)": [-38.0, -30.1, -24.5], "r²SCAN-D4": [-39.4, -31.3, -25.6], "ωB97M(2)": [-39.8, -31.6, -25.8], "CCSD(T)": [-40.2, -31.9, -26.1]}}}}, "simulated_growth": {"about": "Simulated every 25 °C. Growth is the metal's atoms a nm² in the last cycle, and counts from 0.15. It's unlimited, as in chemical vapour deposition, if it's over 30 or if a dose of the precursor by itself still deposits over a quarter as much after 200 to 1,900 s of it, on the shared steps, which lack any traps or routes that this cycle's add. That deposit may then still be changing, by tenfold or more. What one reactant deposits otherwise is named at about that share, and etching is a net loss of the metal. Such rates assume an endless supply of gas. Self-limited growth needn't be saturated, since the cycle may clear the residues that stop a reactant by itself. A window is where growth is self-limited, the metal's share of the deposit is within 9 at.% of the film's, the precursor doesn't go on depositing with its residues, and no foreign solid is named. One is named only if it's favoured at the end of every dose (in unlimited growth, of the precursor's), among the elements and the incomplete set of compounds, nearly all binary, that were calculated. The face also has to hold over one atom a nm² of each of its foreign elements, even if only in whole ligands, so a solid may be favoured within a window too. Of several, the one that gains most for each of its atoms is named, though another may be more stable. Where the cycles swing, and no solid passes that test in all of them, one that passes it in over half of them is named. All four functionals put every checked deposition from a halide, a carbonyl or RuO4 too far uphill, by about half of its enthalpy's mean size, so a lack of growth, or etching, may be false even where they agree.", "doubt": "In the model all sites are alike, and each fragment and top has the best place that was found, so on this face every site can act as the step's edge, and the terraces have no paths of their own. As the precursor lands, a ligand already lets go of much of its hold on the metal, so its binding includes that, and its first barriers aren't those of the whole molecule. Whether a search finds such a form is partly chance, and can make similar precursors' binding differ by over 2 eV. The precursor's carbon has no sink in the model's main runs, so any that stays shuts the face, and limits the growth by assumption. A lack of deposition by the precursor alone, or a window's upper end, is therefore no sign that it's stable. In the other limit, if its carbon can also become graphite with no barrier, which may be too easy, the precursor alone first goes on depositing at 300 °C in rev-vdW-DF2. Only bare C atoms and chains become graphite, so any other fragments can jam the face, and delay that by over 100 K. RhO2 leaves as fast as its vapour pressure in the model allows at 375 to 650 °C in RPBE. That rate is an upper bound, and the pressure can be several powers of ten off, so any etching, onset or end of growth there is unsure. At 175 °C in rev-vdW-DF2; 200 °C in r²SCAN+rVV10; 200 °C in optB88-vdW the cycles don't settle, but swing, and their mean is given. Such swings need the model's uniform layer, and may not be real. Up to 400 °C the film is etched as RhO2 in only some functionals (375 to 400 °C in RPBE), so that may be their error. At 375 °C that gas's vapour pressure is about 1e-17 Pa in rev-vdW-DF2, 1e-23 Pa in r²SCAN+rVV10, 1e-18 Pa in optB88-vdW and 1e-5 Pa in RPBE. Near or below the simulated amounts of O*, DFT's layers rebuild the face or react, so their saturation is unsure, and a real face may go on reacting.", "rev-vdW-DF2": {"outcomes": {"50 to 150 °C": "no growth of Rh", "175 to 650 °C": "self-limited growth"}, "°C": [100, 150, 200, 250, 300, 350, 400], "Rh in a cycle": [0, 0, 1.6, 1.6, 1.6, 1.5, 1.4], "Rh from the precursor alone, with no sink for its carbon": [0, 0, 0, 0, 0, 0, 0], "Rh from the precursor alone, if its residues can form solids, and its carbon graphite, with no barrier": [0, 0, 0, 0, 1.9, 2.0, 3.9], "where_the_layer_swings_from_cycle_to_cycle_so_that_the_last_ones'_mean_is_given": "175 °C", "C left in broken ligands by its first dose": [21, 21, 21, 21, 20, 18, 17], "at_150_°C_where_the_cycles_give_no_growth": {"left_on_each_nm2": {"CCHCH2CCCHCHC*": 2.8, "H*": 0.055}, "most_limiting_step": "CCHCH2CCCHCHC* → CCH2CHC* + CCHCHC*, in the dose and purge of H2. Its barrier on the bare face is 1.60 eV. Made ten times faster both ways, it raises the growth a few cycles later from 0.00082 to 0.014, the most of 41 tried that pile up no residue. Over the last 20 of 200 more cycles the mean growth is 0.024 with that haste, and 0.00076 without."}}, "r²SCAN+rVV10": {"outcomes": {"50 to 150 °C": "no growth of Rh", "175 to 650 °C": "self-limited growth"}, "°C": [100, 150, 200, 250, 300, 350, 400], "Rh in a cycle": [0, 0.0075, 1.6, 1.6, 1.6, 1.5], "Rh from the precursor alone, with no sink for its carbon": [0, 0, 0, 0, 0, 0, 0], "Rh from the precursor alone, if its residues can form solids, and its carbon graphite, with no barrier": [0, 0, 0, 0, 0, 0.9, 2.2], "where_the_layer_swings_from_cycle_to_cycle_so_that_the_last_ones'_mean_is_given": "200 °C", "C left in broken ligands by its first dose": [21, 21, 21, 21, 20, 19, 18], "at_150_°C_where_the_cycles_give_no_growth": {"left_on_each_nm2": {"H*": 4.5, "CCHCH2CCCHCHC*": 2.6, "CCHCHCHC*": 0.22}, "most_limiting_step": "CCHCH2CCCHCHC* → CCH2CHC* + CCHCHC*, in the dose and purge of H2. Its barrier on the bare face is 1.55 eV. Made ten times faster both ways, it raises the growth a few cycles later from 0.0072 to 0.094, the most of 44 tried that pile up no residue. Over the last 20 of 200 more cycles the mean growth is 0.13 with that haste, and 0.0055 without."}}, "optB88-vdW": {"outcomes": {"50 to 175 °C": "no growth of Rh", "200 to 650 °C": "self-limited growth"}, "°C": [100, 150, 200, 250, 300, 350, 400], "Rh in a cycle": [0, 0, 1.6, 1.6, 1.6, 1.5], "Rh from the precursor alone, with no sink for its carbon": [0, 0, 0, 0, 0, 0, 0], "Rh from the precursor alone, if its residues can form solids, and its carbon graphite, with no barrier": [0, 0, 0, 0, 0], "still_changing_in_the_last_cycle": "150 °C", "where_the_layer_swings_from_cycle_to_cycle_so_that_the_last_ones'_mean_is_given": "200 °C", "C left in broken ligands by its first dose": [21, 21, 21, 21, 20, 19, 18], "at_175_°C_where_the_cycles_give_no_growth": {"left_on_each_nm2": {"CCHCH2CCCHCHC*": 2.8}, "most_limiting_step": "CCHCH2CCCHCHC* → CCH2CHC* + CCHCHC*, in the dose and purge of H2. Its barrier on the bare face is 1.69 eV. Made ten times faster both ways, it raises the growth a few cycles later from 0.00042 to 0.0017, the most of 65 tried that pile up no residue. Over the last 20 of 200 more cycles the mean growth is 0.0026 with that haste, and 0.00036 without."}}, "RPBE": {"outcomes": {"50 to 350 °C": "no growth of Rh", "375 to 650 °C": "etching"}, "°C": [100, 150, 200, 250, 300, 350, 400], "Rh in a cycle": [0, 0, 0, 0, 0, -0.011, -3.0], "Rh from the precursor alone, with no sink for its carbon": [0, 0, 0, 0, 0, 0, 0], "Rh from the precursor alone, if its residues can form solids, and its carbon graphite, with no barrier": [0, 0, 0, 0, 0, 0, 0], "C left in broken ligands by its first dose": [0.021, 0.032, 0.044, 0.062, 0.084, 0.11], "at_350_°C_where_the_cycles_give_no_growth": {"left_on_each_nm2": {}}}, "rev-vdW-DF2, if every adsorbate crowds every other": {"50 to 175 °C": "no growth of Rh, with solid RhO2 favoured", "200 °C": "self-limited growth", "225 to 250 °C": "self-limited growth, with solid C favoured", "275 to 650 °C": "self-limited growth"}}, "one_simulated_cycle": {"about": "Cycle 3 of rev-vdW-DF2's simulation at 300 °C, on each nm². Only the largest amounts are given.", "doses": [{"dose": "Rh(cod)Cp", "gases_given_off_less_taken_up": {"H2(g)": 8.0, "Rh(cod)Cp(g)": -1.6}, "left_after_its_purge": {"CCHCHC*": 2.5, "CCHCH2CCCHCHC*": 0.69, "CHCCCHCHC*": 0.53, "CCHCC*": 0.19, "CCHC*": 0.14}}, {"dose": "O3", "gases_given_off_less_taken_up": {"O2(g)": 150000, "O3(g)": -99000, "CO2(g)": 20, "H2O(g)": 5.2, "CO(g)": 0.026}, "left_after_its_purge": {"O*": 18, "RhO2*": 0.91}}, {"dose": "H2", "gases_given_off_less_taken_up": {"H2(g)": -20, "H2O(g)": 20}, "left_after_its_purge": {}}]}, "simulated_window_up_to_400_°C": {"rev-vdW-DF2": "175 to 400 °C", "r²SCAN+rVV10": "175 to 400 °C", "optB88-vdW": "200 to 400 °C", "RPBE": "none", "agreement": "The functionals disagree on whether there is one.", "rev-vdW-DF2, if every adsorbate crowds every other": "200 and 275 to 400 °C", "rev-vdW-DF2, if the steps whose tops weren't found have no barrier": "175 to 400 °C", "what the precursor's own deposition leaves of each window if its carbon can also become graphite with no barrier": {"rev-vdW-DF2": "175 to 275 °C", "r²SCAN+rVV10": "175 to 325 °C", "optB88-vdW": "200 to 300 °C"}, "caveat": "Within rev-vdW-DF2's window, a long dose of the precursor by itself favours solid C. It might go on decomposing on that solid, which the model can't show, so a real window may end far lower.", "solids_within_a_cycle": "At 300 °C rev-vdW-DF2 favours solid C after Rh(cod)Cp, by 0.91 eV an atom; and RhO2 after O3, by 0.99 eV an atom. The model keeps such atoms on top, for another dose to remove, so a real film may be less pure, or that solid."}}